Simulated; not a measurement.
{"formula": "NbPtCuZn", "space_group": "F-43m", "property": "orbital make-up of the electronic states", "method": {"name": "r²SCAN, with Löwdin's projections of the states", "program": "our DFT code", "known_error": "In our tests on 61 crystals, our DFT code and VASP agreed within 0.05 eV on a centre and 1 point on a share nine times in ten, but another choice of orbitals often changes a share by 10 to 60% of itself, and typically moves a centre by 0.1 eV, or by 0.3 for an early metal's d and 0.7 for a metal's p."}, "notes": ["Our DFT code projects the states on free atoms' orbitals, made orthogonal by Löwdin's method, and our own script averages over energy, so counts and shares are approximate.", "A shell's centre is the mean energy of the middle 80% of its filled states, over all its element's atoms, and its marks are the means around their 10% and 90% points. Its count includes its share of the bonds, so a formally empty shell has one too.", "In our tests against measurement (in arXiv:1505.05245 and arXiv:2007.11150), r²SCAN put the d states of Zn and Cd 1.6 to 3.2 eV too high.", "Energies are from the Fermi level, and states are counted down to −12 eV, or −17 for Nb 4d and Zn 3d. A shell may have gaps between its marks, so its centre is a mean and needn't be a level. Weight in a distant band can pull a mark far out, and the centre too.", "Densities of states are of both spins, and are converged to about 5%, except beside narrow peaks and in dips. Those at the Fermi level are averaged over about 0.1 eV, so beside a steep edge they take in its tail.", "The rest of the states lies in shells that aren't named, such as most elements' outer s, or in no orbital, as between the atoms. Most metals' empty p shells aren't projected on, so their neighbours' counts and shares take in part of that weight.", "These states are calculated without spin–orbit coupling, which would split Pt 5d."], "values": {"filled_shells": {"Nb 4d": {"electrons_per_atom": 4.6, "centre_eV": -2.7, "lower_mark_eV": -5.9, "upper_mark_eV": -0.3}, "Pt 5d": {"electrons_per_atom": 8.9, "centre_eV": -4.11, "lower_mark_eV": -5.9, "upper_mark_eV": -2.2}, "Cu 3d": {"electrons_per_atom": 9.7, "centre_eV": -2.99, "lower_mark_eV": -4.2, "upper_mark_eV": -1.8}, "Zn 3d": {"electrons_per_atom": 10.0, "centre_eV": -7.32, "lower_mark_eV": -7.5, "upper_mark_eV": -6.5}}, "states_at_the_fermi_level_per_eV_per_atom": 0.21, "mean_states_per_eV_per_atom_in_ranges_from_the_fermi_level": {"−1.5 to 0 eV": 0.66, "−0.3 to 0 eV": 0.69, "0 to 0.3 eV": 0.097, "0 to 1.5 eV": 0.56}, "shares_at_the_fermi_level_percent": {"Nb 4d": 62, "Cu 3d": 16, "Pt 5d": 9, "the rest": 12}, "states_at_the_fermi_level_per_eV_per_atom_of_its_element": {"Nb 4d": 0.52, "Pt 5d": 0.079, "Cu 3d": 0.13, "Zn 3d": 0.003}}, "structure": {"cell": {"a": 6.177}, "sites": [["Nb", "4a", 0, 0, 0], ["Pt", "4c", 0.25, 0.25, 0.25], ["Cu", "4d", 0.75, 0.75, 0.75], ["Zn", "4b", 0.5, 0.5, 0.5]], "relaxed_in": "r²SCAN", "starting_structure": "a calculated one from the Open Quantum Materials Database"}, "ground_state": {"method": "r²SCAN", "program": "our DFT code", "energy_above_hull_meV_per_atom": 82, "magnetic_order": "none"}, "notes_on_the_results": {"notes": ["Within 1.5 eV of the Fermi level the density of states, per eV and atom and averaged over about 0.1 eV, is highest (1.73) at +1.45 eV. Within 1.5 eV of the Fermi level it is lowest (0.090) at +0.15 eV."]}, "run_times": {"this_property": ["Our DFT code, r²SCAN single point with density of states (4 atoms, 10×10×10 k-mesh, 18×18×18 k-mesh for the density of states): 21 s on 4 vCPUs (AMD EPYC)."]}}